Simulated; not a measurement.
{"formula": "Tl3BS3", "space_group": "P2_1/m", "property": "point defect", "of": {"defect": "interstitial B"}, "method": {"name": "r²SCAN supercell at one k-point, searched from several starting structures in PBEsol, corrected for its size, and set against HSE06's band edges", "program": "VASP 6.6.1, with our DFT code for the band edges and the permittivity, and pydefect 0.10.1 for the correction"}, "notes": ["The remaining notes are on the crystal's structure and ground state.", "The gap in r²SCAN is typically 20 to 30% too narrow, by our tests.", "With spin–orbit coupling a gap in r²SCAN is usually too narrow, so it needn't be nearer the real one than the gap without."], "caution": "Some of these results are doubtful; see the notes after them.", "values": {"host_band_gap_eV": 1.76, "stable_charges": [3, 1, 0, -1], "further_charges_may_be_stable": true, "transition_levels": [{"charges": "+3/+1", "above_valence_band_eV": 0.8, "below_conduction_band_eV": 0.95}, {"charges": "+1/0", "above_valence_band_eV": 1.13, "below_conduction_band_eV": 0.62}, {"charges": "0/-1", "above_valence_band_eV": 1.36, "below_conduction_band_eV": 0.4}], "formation_energy_with_fermi_level_at_valence_band_top_eV": {"+3": -0.24, "+2": 0.65, "+1": 1.36, "0": 2.5, "-1": 3.86}, "formation_energy_with_fermi_level_in_mid_gap_eV": 2.24, "growth_for_these_energies": {"favours_the_defect": "most", "chemical_potentials_from_elements_at_0_K_eV": {"B": -0.28}, "in_equilibrium_with": ["solid Tl₂S from the Materials Project", "solid Tl₄B₉S₉ (structure by analogy)"]}, "opposite_growth": {"chemical_potentials_from_elements_at_0_K_eV": {"B": -1.63}, "in_equilibrium_with": ["solid Tl₄S₃ from the Materials Project", "solid Tl₂S₅ from the Materials Project"], "adds_to_formation_energy_eV": 1.35}, "unpaired_electrons": {"+3": 0, "+1": 0, "0": 1, "-1": null}, "capture_of_a_carrier": {"charge_before": 2, "captures": "hole", "zero_phonon_line_eV": 0.88, "relaxation_energy_eV": 0.63, "mean_phonon_energy_meV": 39, "huang_rhys_factor": null, "classical_barrier_to_nonradiative_capture_eV": 0.03, "emission_peak_if_radiative_eV": null, "emission_width_at_300_K_eV": null}}, "structure": {"cell": {"a": 5.581, "b": 9.807, "c": 6.716, "beta": 97.71}, "sites": [["Tl", "2e", 0.1675, 0.25, 0.0168], ["Tl", "4f", 0.2772, 0.5517, 0.6728], ["B", "2e", 0.6102, 0.25, 0.7393], ["S", "2e", 0.3252, 0.25, 0.5713], ["S", "4f", 0.2497, 0.5881, 0.178]], "relaxed_in": "r²SCAN", "starting_structure": "a measured one from the Crystallography Open Database"}, "ground_state": {"method": "r²SCAN", "program": "our DFT code", "energy_above_hull_meV_per_atom": 0, "magnetic_order": "none"}, "notes_on_the_results": {"notes": ["Charges from +3 to −1 were calculated, in a supercell of 56 atoms whose images lie 11.9 Å apart. There, at one mean-value k-point, away from Γ, VASP relaxed about 35 defect structures with PBEsol, and then, with r²SCAN, the best at each charge that the defect held. A relaxation stops, often at its first step in the second functional, once it is predicted to gain under 4 meV more in the first or 8 meV in the second, and that gain is counted. One that runs out of steps may have up to 50 meV left. The size correction (after Kumagai and Oba) uses a static permittivity of 22 to 26 by axis.", "Aligned by the mean electrostatic potential, HSE06's valence-band top lies 0.18 eV below r²SCAN's, and its conduction-band bottom 0.07 eV above r²SCAN's, whose gap is 1.52 eV with the supercell's settings. These values leave out spin–orbit coupling, which narrows the ground state's gap by 0.13 eV. Unless it is said below, a deep level stays put while those edges move, so its depth changes by that edge's shift.", "The level (+3/+1) takes more than one electron at once, but there the charge +2 lies 0.08 eV higher, so near that a negative U isn't shown.", "At a charge of +3, it has 3 S at 1.82 to 1.85 Å and 1 B at 2.20 Å, and one Tl atom has moved 1.2 Å away from it. At a charge of +1, it has 1 B at 1.61 Å and 2 S at 1.72 to 1.89 Å, and 2 S atoms have moved 0.8 to 0.9 Å away from it. At a charge of 0, with one unpaired electron and 37% of the atoms' spin on one B, it has 1 B at 1.63 Å and 1 S at 1.70 Å, and one S atom has moved 0.9 Å away from it. At a charge of −1, it has 1 B at 1.64 Å and 1 S at 1.75 Å, and one S atom has moved 0.7 Å away from it.", "From its element at 0 K, whatever else that would form, it costs 0.28 eV less.", "At a charge of +2 the defect can capture a hole from the valence-band top, which frees 0.88 eV. The atoms then move, and give 0.63 eV to phonons, so the emission peaks at 0.25 eV. Of that relaxation, 0.15 eV is the correction for the cell's size, mostly for the ions' polarisation beyond it. The motion and its forces are only those within the cell. By the forces that set off that motion, the phonons' mean energy is 39 meV, and so the Huang–Rhys factor is 16. That makes the band 0.37 eV wide at half its height in the cold, and 0.46 eV at 300 K. The two states' parabolas cross 0.03 eV up, which is the classical barrier to capture without light. Any error in HSE06's gap passes into these energies. This capture is at the level (+3/+2), 0.88 eV above the valence-band top and 0.87 eV below the conduction-band bottom. That isn't among the levels above, since the state at a charge of +2 misses being stable by 0.08 eV where it comes nearest. In that state, with one unpaired electron and 59% of the atoms' spin on one B and one Tl, it has 3 S at 1.91 Å, and one Tl atom has moved 1.2 Å away from it. Stiff modes rule the phonons' mean energy, and far softer ones may rule the atoms' motion, so that Huang–Rhys factor can't be trusted. By these energies so much of what the capture frees goes to phonons that it would hardly give light, so its peak and width are only for information. In our tests in GaN, this method's emission peaks were 0.15 to 0.9 eV too low.", "At a charge of +3 at least one starting structure didn't settle, or rearranged the whole cell, and is left out. The spin isn't settled, since with two unpaired electrons the charge of −1 lies only about 0.14 eV higher than with none.", "With the Fermi level less than 0.08 eV above the valence-band top its energy is below zero, so it would form until it had pushed the Fermi level back.", "The charge 0 is stable by only 0.11 eV, which is within this method's error, so it may not be stable at all. Each charge's spin was chosen at a k-point that splits degenerate levels, and in PBEsol unless another came close there, so a higher one may be the true one. Only its likeliest places were calculated, so a lower one may have been missed. Only the nearest neighbours are listed, so longer bonds may be left out.", "The search started with this B in the crystal's open spaces, in a bond, and sharing a site with an atom of each element, though the outermost charges may have begun only in the open spaces. Where that left a charge with several likely forms, r²SCAN relaxed each, and chose among them. A lower form that none of the starts leads to isn't ruled out."], "on_the_method": {"known_error": "This sort of defect wasn't checked systematically, but donors' levels deeper than 0.1 eV were 0.4 eV from measured ones on average, and anion vacancies' 0.6 eV; formation energies were 0.5 eV off for Schottky and Frenkel pairs, nearly all in halides, and a like calculation of neutral oxygen vacancies was 0.8 eV off."}}, "run_times": {"this_property": ["Our DFT code, r²SCAN single point (14 atoms, 36 k-points): 4 s on 4 vCPUs (AMD EPYC).", "Our DFT code, r²SCAN single point (14 atoms, 120 k-points): 9 s on 16 vCPUs (Intel Xeon).", "Our DFT code, HSE06 single point with band energies (14 atoms, 32 k-points, bands at 6 k-points): 3.9 min on 16 vCPUs (Intel Xeon).", "Our DFT code, r²SCAN single point with band energies (14 atoms, 72 k-points, bands at 4 k-points): 10 s on 4 vCPUs (AMD EPYC).", "Our DFT code, r²SCAN DFPT Γ-point phonons, permittivity and Born charges with their ground state (14 atoms, 40 k-points, further k-points of its own for the field's response): 85 s on 16 vCPUs (AMD EPYC).", "Our DFT code, r²SCAN DFPT Γ-point phonons with their ground state (14 atoms, 168 k-points): 70 s on 16 vCPUs (AMD EPYC).", "pydefect, finite-size charge corrections, 45 runs: 2 to 4 s each on 4 vCPUs (AMD EPYC), summing to 1.9 min.", "Its runs, timed or not, include those on the perfect crystal, and any on an element, but not those behind its hull of competing phases."]}}